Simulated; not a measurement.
{"formula": "Sr3GeO5", "space_group": "P4/ncc", "property": "refractive index and optical absorption", "method": {"name": "r²SCAN by independent particles, moved to HSE06's gap, without excitons, local fields, phonons or spin–orbit coupling", "program": "dft", "known_error": "In our tests on 54 crystals with direct gaps over 1.2 eV, it missed the refractive index measured below the gap by 3% on average, while Abbe numbers were about a quarter too high, and absorption near the edge was often only half the measured."}, "notes": ["The remaining notes are on the crystal's structure and ground state.", "The gap in r²SCAN is typically 20 to 30% too narrow, by our tests."], "caution": "The crystal's structure or ground state is in some doubt; see the notes after the results.", "values": {"refractive_index_at_long_wavelengths": 1.79, "electronic_permittivity": 3.19, "refractive_index_at_589_nm": 1.81, "refractive_index_at_589_nm_by_polarisation": {"across c": 1.8, "along c": 1.82}, "birefringence_at_long_wavelengths": 0.018, "birefringence_at_589_nm": 0.019, "abbe_number": 45, "onset_of_direct_absorption_at_1_per_μm_eV": 4.7, "onset_above_band_gap_eV": 0.08, "onset_of_direct_absorption_at_10_per_μm_eV": 6.44, "direct_absorption_at_589_nm_per_μm": 0, "efficiency_of_an_ideal_solar_cell_0.5_μm_thick_by_direct_absorption_percent": 0.0}, "structure": {"origin_choice": 2, "cell": {"a": 7.073, "c": 11.117}, "sites": [["Sr", "4c", 0.25, 0.25, -0.0114], ["Sr", "8f", 0.0559, 0.9441, 0.25], ["Ge", "4b", 0.75, 0.25, 0], ["O", "4c", 0.25, 0.25, 0.2079], ["O", "16g", 0.163, 0.5755, 0.4023]], "relaxed_in": "r²SCAN", "starting_structure": "a calculated one from the Materials Project"}, "ground_state": {"method": "r²SCAN", "program": "dft", "energy_above_hull_meV_per_atom": 6, "magnetic_order": "none"}, "notes_on_the_results": {"notes": ["Every transition is moved up by 0.95 eV, which makes the least direct gap 4.63 eV, as in HSE06. That is also its band gap.", "The transition across r²SCAN's least direct gap, at Γ, is allowed: its Kane energy 2|p|²/m is 1.56 eV, as a mean over polarisations (1.6 across c and 1.5 along c). That is summed over the 5 transitions within about 0.03 eV of the lowest.", "The polarisations' onsets lie close together: their spread, from where one reaches 1 per μm to where all do, is 0.03 eV.", "Up to 12 eV, the mean ε₂, smoothed, has peaks of 4.7 at 8.5 eV and 3.1 at 11.0 eV.", "The onsets share the error of HSE06's gap. In our tests on crystals other than halides to which it gave 4 to 6 eV, HSE06 missed 14 measured band gaps by 0.4 eV on average, nearly always too narrow, and 28 edges of absorption by as much, either way.", "The remaining notes are on the crystal's structure and ground state.", "The crystal's relaxation moved far from the starting structure."]}, "run_times": {"this_property": ["HSE06 single point with band energies (36 atoms, 18 k-points, bands at 4 k-points): 51 s on 16 vCPUs (AMD EPYC).", "r²SCAN single point with independent-particle optics, 2 runs (36 atoms, 36 k-points): 48 s (1 k-point for the optics, 125 empty bands) and 16 min (175 empty bands) on 4 vCPUs (AMD EPYC).", "Together these used 79 vCPU-minutes."]}}